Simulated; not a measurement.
{"formula": "La3NiSiS7", "space_group": "P1", "property": "band gap", "method": {"name": "HSE06, without phonons or spin–orbit coupling", "program": "dft", "known_error": "In our tests on 44 magnetic insulators of 3d metals, HSE06 missed the measured gap, mostly an edge of absorption, by 0.7 eV on average, and was usually too wide."}, "notes": ["Whether the gap is direct is judged in the zone of the magnetic cell, which is twice as large as the crystal's primitive cell and folds its bands.", "HSE06 can open a false gap in a magnetic chalcogenide, pnictide or intermetallic compound of V, Cr, Fe, Co or Ni that is really a metal, or make a real gap far too wide: in one of our tests three times the measured one.", "The remaining notes are on the crystal's structure and ground state.", "r²SCAN can choose the wrong magnetic order, or give one to a crystal that really has none."], "structure": {"cell": {"a": 5.832, "b": 10.36, "c": 10.36, "alpha": 60.12, "beta": 89.91, "gamma": 89.92}, "sites": [["La", "1a", 0, 0, 0], ["La", "1a", 0.0001, 0.485, 0.1128], ["La", "1a", 0.0032, 0.8904, 0.594], ["La", "1a", 0.5048, 0.2474, 0.4679], ["La", "1a", 0.5047, 0.3573, 0.8814], ["La", "1a", 0.5053, 0.7705, 0.3597], ["Ni", "1a", 0.0641, 0.1262, 0.2314], ["Ni", "1a", 0.4939, 0.125, 0.2377], ["Si", "1a", 0.4143, 0.7918, 0.9031], ["Si", "1a", 0.9209, 0.4582, 0.5702], ["S", "1a", 0.0179, 0.2064, 0.3947], ["S", "1a", 0.0189, 0.2886, 0.9895], ["S", "1a", 0.0199, 0.8812, 0.3219], ["S", "1a", 0.2768, 0.651, 0.8269], ["S", "1a", 0.2766, 0.7161, 0.1203], ["S", "1a", 0.2777, 0.009, 0.7623], ["S", "1a", 0.2806, 0.4581, 0.5694], ["S", "1a", 0.5136, 0.0416, 0.0755], ["S", "1a", 0.5144, 0.3709, 0.1523], ["S", "1a", 0.5154, 0.9626, 0.4824], ["S", "1a", 0.7749, 0.7916, 0.903], ["S", "1a", 0.7806, 0.5987, 0.6466], ["S", "1a", 0.7824, 0.2409, 0.71], ["S", "1a", 0.7825, 0.5345, 0.353]], "relaxed_in": "r²SCAN", "starting_structure": "a guess, made by putting other elements into another crystal's structure, and relaxing or resizing it with learned potentials"}, "values": {"band_gap_eV": 2.2, "gap_type": "indirect", "least_direct_gap_eV": 2.23}, "ground_state": {"method": "r²SCAN", "program": "dft", "energy_above_hull_meV_per_atom": 13, "band_gap_eV": 0.31, "magnetic_order": "antiferromagnetic"}, "notes_on_the_results": {"notes": ["The remaining notes are on the crystal's structure and ground state.", "The crystal's relaxation began in space group P6_3 with 24 atoms in the primitive cell, and didn't keep that symmetry."]}, "run_times": {"this_property": ["HSE06 single point with band energies (48 atoms, 8 k-points, bands at 4 k-points, spin-polarised): 7.4 min on 32 vCPUs (AMD EPYC)."]}}